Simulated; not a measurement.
{"title": "Selective deposition: the packing of a layer of CF₃COOH [trifluoroacetic acid] on methylated amorphous SiO₂ (a model of SiOCH), with 2.8 Si–CH₃ and 1.4 OH per nm²", "series": [{"series": "Selective deposition: a layer of CF₃COOH [trifluoroacetic acid] on each surface", "what_changes": "the surface"}, {"series": "Selective deposition: a layer of each inhibitor on methylated amorphous SiO₂ (a model of SiOCH), with 2.8 Si–CH₃ and 1.4 OH per nm²", "what_changes": "the inhibitor"}], "layer": "a layer of C₂O₂F₃ from CF₃COOH, held by O–Si bonds, in place of some of the face's OH", "equation": "CF₃COOH + OH* → C₂O₂F₃* + H₂O", "notation": "A star marks what is bound to the surface.", "method": {"slab": "The slab was cut from a glass that the learned potential PET-MAD-S 1.6 quenched from the melt, and that r²SCAN+rVV10 relaxed to zero stress. Its lower part is held, and the cut bonds there are capped with H or OH. That potential chose which silanols to condense, and CH₃ then took the place of four of the six OH that were left. One OH lies in the open, and the other is sheltered, on a Si that also bears a CH₃. r²SCAN+rVV10 relaxed that, and found none of a learned potential's annealed forms lower. For this record DFT relaxed all but the 34 held atoms of the slab's 109 (Si₂₉C₄H₂₀O₅₆), in a periodic cell of 12.05 by 12.04 Å at 91° (1.45 nm²) that is 30 Å high.", "dft": "Plane-wave PAW DFT, with a cutoff of 570 eV (around which the plane waves fade out), the Γ point alone, Gaussian smearing of 0.01 eV and a dipole correction. Each gas is one molecule in a box, at the same cutoff. Structures were converged on r²SCAN+rVV10's own forces, nearly always to 0.04 eV/Å, and to 0.1 unless a doubt says otherwise, by our optimiser, in which a learned potential only chooses the next point. Each energy is then a single point with a search for lower electronic states, magnetic ones included. The values in HSE06-D3(BJ), optB88-vdW, rev-vdW-DF2 and ωB97M-V are such single points on r²SCAN+rVV10's structures, and not those methods' own minima or saddles.", "form": "Its form is the product of a first reaction on the clean face: condensation of its O–H with the face's O–H group.", "search": "Molecules were added one at a time, from 189 starts in all, which the potential PET-MAD (PET-MAD-S 1.6, learned from r²SCAN without spin), with D3(BJ) added, relaxed and ranked. In that search each took the lowest site that was left, and the earlier ones kept theirs, though DFT may have preferred other sites at each coverage. The best were also annealed from 450 K with a second learned potential. At each listed coverage DFT took a few steps from the best few of each search, and relaxed the lowest. A lower packing may exist.", "lower_forms": "In r²SCAN+rVV10, a start from the packing of an inhibitor with other tails found the cell with 2 molecules 0.15 eV lower. DFT relaxed each such form, in which molecules or protons have moved, and perhaps some of the face's own atoms and bonds. The energies below are the lowest forms', but the structures, their other properties and the run times are the first search's."}, "known_errors": ["This method's transition states missed our check against measurements: r²SCAN+rVV10 put 18 of 19, mostly of small molecules on silicon and metals, lower against the gas than experiments do, and was off by 0.38 eV on average (76% of their mean size, or 3.7 decades in a rate at 250 °C), and rev-vdW-DF2 by 0.30 eV (59%). A second check judged r²SCAN+rVV10's mean errors by pass marks that we fixed beforehand. Its measurements are mostly of small molecules, and its desorptions mostly of weakly bound ones, near 200 K. The 55 free-energy barriers to desorption from metals were 22% off, mostly too high, which passes, but is no better than guessing one value for all (rev-vdW-DF2 was 30% off, mostly too low, and misses). Without Au and Ag r²SCAN+rVV10's error is 32%, which would miss. The 31 on bare oxides and graphite were 18% off, which passes (rev-vdW-DF2 was 29% off, and misses). The 20 prefactors of desorption were 1.5 decades off, mostly too high, which only just passes, but is no better than guessing one value for all. The 16 free-energy barriers to a first reaction on metals were 26% off, mostly too low, which misses (rev-vdW-DF2 was 26% off, mostly too low, and misses). The 14 free-energy barriers to a layer's decomposition on metals were 51% off, mostly too high, which misses, and is no better than guessing one value for all (rev-vdW-DF2 was 50% off, and misses). The worst was four times too high, in a perfect layer that left its fragments no free site, and 3 more layers gave no value. The 10 chances that a precursor reacts at a collision were 4.2 decades off, too high in 8, which misses, and is no better than guessing one value for all (rev-vdW-DF2 was 4.0 decades off, too high in 8, and misses). About half of those references are our estimates from the dose that saturates a face, whereas the calculation is for its best site. The 12 chances that H₂ or CH₄ reacts at a collision with a metal were 1.6 decades off, too high in 12, which passes (rev-vdW-DF2 was 1.0 decades off, too high in 10, and passes). The 43 full layers' densities were 27% off, which misses. On metals the outcome was right for 42 of 43 molecules that react on heating, and 18 of 27 that leave whole, which misses. Another 5 of its slowest cases hadn't ended. No rate was checked for a precursor of Mo, Ru or Hf, on a native oxide, or for any precursor on a layer.", "Of 30 random early layers that were searched again, twice as hard and from another seed, 28 (nine on conductors) were compared in r²SCAN+rVV10, as the other two had since been given another form. The full layer's count changed in 10 (36%), by one molecule in seven and by two in three, so its density is rough. At the same coverage the mean energy of adding moved by 0.05 eV on average (4% of its mean size), either way. The first molecule's moved by over 0.1 eV in five, and by 0.69 eV (32%) at most.", "This is one patch of 1.5 nm² of one glass, whose sites differ from each other and from other patches'. It has strained small rings, and hollows about 5 Å deep. Its methyls are all on top, where a real low-k film also has them inside, and often pores.", "Every molecule takes one form, that of the first on the clean face, and counts only if it lies about as close to the face as that. Later reactions, such as further bonds to the face or cross-links, are left out, as are the barriers to adding each molecule. The cell holds a whole number of molecules, so the density comes in steps of 0.69 per nm². A real layer has disorder and gaps that so small a cell can't show.", "Energies are electronic ones, extrapolated to no smearing, with no zero-point, thermal or entropy terms and no spin–orbit coupling. They hold for this slab and coverage, and the slab's size wasn't varied for this case.", "These are calculated steps on ideal slabs, and no forecast of whether or where a film grows, even where the methods agree. A rule that we built on such steps called 22 of 50 published cases of selective deposition rightly (44%), where always saying “no selectivity” gets 25.", "The SiOCH slab may not be in its lowest form. "], "doubts": ["Some of these results are doubtful; see the notes after them."], "coverages": {"about": "An energy of adding is the equation's, for each molecule that was added since the row before, and is negative where that is favourable. Heights are those of each molecule's top atom above the clean face's four highest heavy atoms. The hidden share and the widest opening (a circle's diameter) are of the molecules' van der Waals spheres, seen from straight above. The spacing is the mean distance to the nearest molecule's foot. Charges are Bader's, for each molecule's largest fragment. All but the energies are r²SCAN+rVV10's.", "in_order": [{"molecules": 0, "per_nm2": 0.0, "protons_on_the_face": {"O–H": 2}, "dipole_e_Å": -0.13, "levels_from_the_vacuum_eV": {"highest_filled": -7.73, "lowest_empty": -1.43}}, {"molecules": 1, "per_nm2": 0.7, "is": "the full layer", "energy_of_adding_eV": {"r²SCAN+rVV10": -0.03, "rev-vdW-DF2": 0.03, "optB88-vdW": -0.07, "HSE06-D3(BJ)": -0.01, "ωB97M-V": -0.07}, "bonds_to_the_face": {"O–Si": {"for_each_molecule": 1.0, "mean_Å": 1.68}}, "heights_Å": [2.3], "spacing_Å": 12.0, "hidden_share": 0.14, "widest_opening_Å": 12.0, "charge_e": -0.87, "protons_on_the_face": {"O–H": 1}, "dipole_e_Å": -0.26, "levels_from_the_vacuum_eV": {"highest_filled": -7.91, "lowest_empty": -2.34}}, {"molecules": 2, "per_nm2": 1.4, "is": "one more than the full layer", "bonds_to_the_face": {"O–Si": {"for_each_molecule": 1.0, "mean_Å": 1.68}}, "heights_Å": [2.3, 2.8], "spacing_Å": 4.4, "hidden_share": 0.29, "widest_opening_Å": 7.8, "charge_e": -0.88, "dipole_e_Å": -0.32, "levels_from_the_vacuum_eV": {"highest_filled": -7.87, "lowest_empty": -2.63}}]}, "full_layer": {"criterion": "By our own criterion the layer is full once further molecules would each gain over 0.5 eV less than the first, on average. That is the least limit that we use.", "molecules": 1, "per_nm2": 0.7, "count_by_each_method_among_the_listed_coverages": {"r²SCAN+rVV10": 1, "rev-vdW-DF2": 1, "optB88-vdW": 1, "HSE06-D3(BJ)": 1, "ωB97M-V": 1}}, "values": [{"quantity": "the energy of adding the first molecule", "eV": {"r²SCAN+rVV10": -0.03, "rev-vdW-DF2": 0.03, "optB88-vdW": -0.07, "HSE06-D3(BJ)": -0.01, "ωB97M-V": -0.07}, "agreement": "The slab's 5 methods with dispersion lie on both sides of zero, and span 0.10 eV."}], "structure": {"about": "The full layer as r²SCAN+rVV10 relaxed it, in Å, without the hydrogens on carbon. The vacuum lies along +z.", "cell_in_the_plane": [[12.05, 0.0], [-0.18, 12.04]], "molecules": ["O 13.14 0.34 15.28; C 12.34 0.70 16.10; O 11.04 0.90 15.91; C 12.72 0.99 17.57; F 12.00 0.23 18.40; F 14.01 0.75 17.78; F 12.47 2.28 17.85"], "atoms_of_the_face_that_they_are_bonded_to": "Si 10.26 0.68 14.44"}, "notes_on_the_results": {"doubts": ["By r²SCAN+rVV10 this form wouldn't be taken up in 100 s at 100 Pa and then stay for a second, between 100 and 300 °C, so the layer may not form.", "The layer that we call full hides 14% of the face, not counting the face's own groups, and has an opening 12.0 Å wide. Molecules in another form might fill that."]}, "run_times": ["search for a layer's packing with the learned potential PET-MAD and D3(BJ), 3 runs (116 to 130 atoms): 1 to 484 s each on 32 vCPUs (Intel Xeon).", "r²SCAN+rVV10 relaxation, with the learned potential PET-MAD choosing the steps, 2 runs (109 atoms): 23 to 57 s each on 16 vCPUs (AMD EPYC).", "r²SCAN+rVV10 single point, with a search for lower electronic states, 4 runs (109 to 119 atoms): 50 to 110 s each on 16 vCPUs (AMD EPYC).", "anneals by molecular dynamics, and relaxations with a learned potential, and not DFT, 2 runs (114 to 119 atoms): 129 to 147 s each on one shared H100.", "r²SCAN+rVV10 start of a relaxation, with the learned potential PET-MAD choosing the steps, 10 runs (114 to 119 atoms): 38 to 146 s each on 16 vCPUs (AMD EPYC, Intel Xeon).", "r²SCAN+rVV10 relaxation of a molecule in the DFT code, with the learned potential PET-MAD choosing the steps, 2 runs (3 to 8 atoms): 23 to 36 s each on 8 vCPUs (Intel Xeon).", "r²SCAN+rVV10 single point of a molecule in the DFT code, with a search for lower electronic states, 2 runs (3 to 8 atoms): 28 to 43 s each on 8 vCPUs (Intel Xeon).", "rev-vdW-DF2 single point, with a search for lower electronic states, 4 runs (109 to 119 atoms): 44 to 120 s each on 16 vCPUs (AMD EPYC, Intel Xeon).", "optB88-vdW single point, with a search for lower electronic states, 4 runs (109 to 119 atoms): 46 to 97 s each on 16 vCPUs (AMD EPYC, Intel Xeon).", "HSE06-D3(BJ) single point, with a search for lower electronic states (109 atoms): 16 s on one H200.", "ωB97M-V single point, with a search for lower electronic states (109 atoms): 35 s on one H200.", "HSE06-D3(BJ) single point, with a search for lower electronic states, 3 runs (109 to 119 atoms): 285 to 669 s each on 16 vCPUs (AMD EPYC, Intel Xeon).", "ωB97M-V single point, with a search for lower electronic states, 3 runs (109 to 119 atoms): 588 to 930 s each on 16 vCPUs (AMD EPYC).", "rev-vdW-DF2 single point of a molecule in the DFT code, with a search for lower electronic states, 2 runs (3 to 8 atoms): 31 to 44 s each on 8 vCPUs (Intel Xeon).", "optB88-vdW single point of a molecule in the DFT code, with a search for lower electronic states, 2 runs (3 to 8 atoms): 31 to 43 s each on 8 vCPUs (Intel Xeon).", "HSE06-D3(BJ) single point of a molecule in the DFT code, with a search for lower electronic states, 2 runs (3 to 8 atoms): 17 to 32 s each on 8 vCPUs (AMD EPYC).", "ωB97M-V single point of a molecule in the DFT code, with a search for lower electronic states, 2 runs (3 to 8 atoms): 43 to 71 s each on 8 vCPUs (AMD EPYC)."]}